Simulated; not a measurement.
{"material": "amorphous Hf₆₇Mg₃₃ oxynitride with 13% N", "nominal_atomic_percent": {"Hf": 26.09, "Mg": 12.85, "N": 7.94, "O": 53.12}, "how_its_cells_were_made": "The learned potential PET-MAD-S 1.6 cooled 6 melts of about 101 atoms (starting temperature 4400 to 4500 K) at 97 to 99 K/ps, with its pressure corrected to DFT's, to 45% of their starting temperature, and then to 300 K in a few ps. VASP, in r²SCAN+rVV10 without spin, then relaxed each glass's atoms and volume at 0 K. Springs kept the hot anions from pairing. So fast a quench leaves more disorder than a real glass has, and the composition may really crystallise or unmix.", "cell": "Number 1 of 6. One cell's values scatter about the glass's.", "atoms_in_the_cell": {"Hf": 26, "Mg": 13, "N": 8, "O": 53}, "structure": {"method": "A learned potential's quench, last relaxed in r²SCAN+rVV10 by our DFT code.", "cubic_cell_side_angstrom": 10.678, "positions_angstrom": {"Hf": [[6.35, 7.09, 2.54], [0.13, 2.12, 9.86], [8.22, 4.45, 10.34], [4.73, 2.26, 9.94], [4.24, 3.96, 6.74], [7.37, 8.61, 9.92], [0.67, 4.88, 1.74], [6.22, 2.28, 2.29], [3.22, 2.07, 4.41], [5.32, 0.26, 7.16], [0.59, 10.53, 4.19], [4.58, 10.03, 0.58], [2.47, 2.08, 1.44], [9.61, 3.92, 7.35], [2.07, 1.76, 7.34], [7.69, 1.3, 9.73], [7.36, 6.41, 7.33], [4.05, 5.06, 3.19], [10.47, 9.82, 0.75], [9.25, 9.24, 7.17], [5.21, 5.37, 0.15], [4.52, 7.74, 8.6], [8.36, 1.27, 4.85], [2.32, 8.04, 2.89], [0.49, 3.9, 4.69], [1.4, 6.67, 7.15]], "Mg": [[8.5, 4.35, 2.66], [7.74, 9.95, 2.32], [4.23, 6.95, 5.65], [1.97, 7.32, 10.32], [9.3, 6.49, 4.8], [2.8, 9.62, 6.17], [5.08, 10.32, 3.61], [9.7, 1.88, 1.88], [6.63, 4.56, 4.97], [2.23, 10.2, 9.41], [9.01, 6.93, 1.45], [6.59, 8.84, 5.44], [2.2, 4.46, 9.41]], "N": [[8.7, 8.8, 0.87], [3.33, 0.9, 10.61], [6.11, 1.01, 0.46], [4.3, 1.54, 2.79], [1.28, 3.47, 0.33], [9.65, 5.21, 0.85], [8.97, 2.81, 9.13], [9.73, 2.71, 5.69]], "O": [[8.44, 7.8, 8.45], [3.47, 8.72, 10.09], [3.17, 5.57, 6.71], [4.49, 6.49, 1.75], [8.27, 5.23, 5.93], [0.81, 0.99, 0.91], [5.58, 6.21, 4.25], [1.67, 6.69, 1.48], [4.7, 9.8, 5.48], [1.57, 1.41, 3.32], [5.71, 7.61, 6.8], [6.23, 3.83, 9.99], [6.85, 0.68, 3.38], [1.93, 0.65, 5.64], [10.29, 3.4, 2.9], [5.63, 9.52, 8.88], [3.43, 3.07, 8.43], [4.57, 3.82, 4.72], [8.31, 7.94, 5.91], [9.29, 0.82, 0.22], [3.05, 7.99, 7.19], [6.05, 8.64, 0.88], [0.87, 0.73, 8.61], [5.74, 4.31, 2.26], [0.62, 9.24, 2.49], [8.53, 5.26, 8.53], [6.18, 6.8, 9.26], [5.96, 4.81, 6.94], [4.31, 1.83, 6.22], [1.78, 8.94, 4.63], [1.2, 6.13, 8.95], [3.77, 9.35, 2.34], [0.16, 5.7, 3.75], [3.7, 6.06, 9.64], [3.04, 6.62, 4.08], [6.05, 1.65, 8.41], [3.33, 0.08, 7.82], [6.56, 8.82, 3.5], [0.86, 8.95, 10.13], [7.47, 3.06, 3.97], [2.38, 3.82, 3.1], [0.28, 8.34, 7.08], [0.78, 3.29, 8.21], [8.25, 10.26, 8.83], [9.41, 0.46, 3.2], [0.2, 5.26, 6.31], [7.18, 0.08, 6.14], [8.16, 6.34, 3.17], [3.93, 3.63, 0.52], [7.1, 6.09, 0.77], [8.03, 2.94, 1.23], [9.81, 10.51, 5.64], [2.13, 3.25, 5.81]]}}, "density": {"method": "The volume that VASP's r²SCAN+rVV10 gave after the learned potential's quench.", "known_error": "It was 4% from the measured density (root mean square) in 45 oxide glasses and dense films.", "g_per_cm3": 8.07}, "thermal_conductivity": {"method": "Calculated by the harmonic theory of Allen and Feldman, in r²SCAN+rVV10 without spin, by our plane-wave PAW DFT code. That relaxed the cell's atoms again at its volume, to 0.003 eV/Å, and found its force constants by perturbation theory, at 500 eV and Γ. They were interpolated to 4×4×4 wavevectors, with the long-ranged forces of the Born charges. A mode's diffusivity sums its couplings to the others by the heat flux, and we gave that sum's delta function a Gaussian's standard deviation of 1.2 meV, which is four spacings of the lower half of the modes. The modes have Bose–Einstein statistics, and the structure is frozen at every temperature. Anharmonicity, the long free paths of sound waves, any electrons' heat and a film's interfaces are left out.", "known_error": "It usually reads low, and it failed its check on films. For about 55 bulk oxide glasses at room temperature, it gave a median 0.8 of the measured value, and 0.65 to 1.1 for eight in ten. About a quarter of those were measured as diffusivities, which we multiplied by our own heat capacities. For 19 oxide and nitride films the median was 0.8 too, but that range was 0.5 to 1.6, and it predicted the changes between one laboratory's films no better than assuming none. In–Zn and In–Ga–Zn oxides read 0.45 to 0.75, and no oxide of Hf or Zr could be checked. Other temperatures are nearly unchecked, and the cold values can be much lower still, as Si₃N₄'s was at 100 K.", "at_300_k_w_per_m_k": 0.832, "along_x_y_and_z_at_300_k_w_per_m_k": [0.822, 0.834, 0.84], "by_temperature_w_per_m_k": {"100 K": 0.403, "150 K": 0.561, "200 K": 0.682, "250 K": 0.77, "300 K": 0.832, "400 K": 0.91, "500 K": 0.953, "600 K": 0.979}}, "dielectric_response": {"method": "Perturbation theory in r²SCAN+rVV10 by our DFT code, on a shifted 2×2×2 mesh, with the ions' part from the harmonic modes at Γ. One soft mode can dominate that part in a cell.", "known_error": "These weren't themselves checked against measurements. In 356 oxide cells both constants were a median 2% above those of a method in VASP, whose static constant erred by about 25% against measured oxides. That one was 1.6 to 1.8 times too high for five of nine films with much La or Zr, and only 0.4 to 0.6 of the four highest measured constants, those of Nb₂O₅, SrTa₂O₆, LaLuO₃ and a bismuth borate.", "electronic_dielectric_constant": 4.35, "static_dielectric_constant": 21.1, "mean_born_charges_e": {"Hf": 4.74, "Mg": 2.11, "N": -2.99, "O": -2.39}}, "run_times": ["r²SCAN+rVV10 relaxation, perturbation theory with a field and Allen–Feldman sums in our DFT code (100 atoms): 775 s on 16 vCPUs (AMD EPYC)."]}